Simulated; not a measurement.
{"material": "Hf₂Au on Ge(001)", "family": "metallic compounds on silicon and germanium", "design": {"semiconductor": "Ge", "face": "(001)", "contact": "Hf2Au"}, "name": "Hf₂Au on Ge(001)", "semiconductor": "Ge", "semiconductor_face": "(001)", "contact": "Hf2Au", "contact_structure": "relaxed from COD 1510176", "contact_space_group": "I4/mmm", "spin": "none, so any magnetic order is left out", "terminating_element": null, "segregated_element": null, "method": "Periodic cells of alternating semiconductor and contact, each with two interfaces and its own orientation of the contact, which takes the strain. The learned potential PET-MAD chose each cell's endings and arrangement. Our DFT code then relaxed all but the semiconductor's middle in r²SCAN (PAW, 480 eV). A barrier joins r²SCAN's Fermi level to the bulk's HSE06 band edges through the electrostatic potential in that middle, with spin–orbit coupling in the valence edge. It and the interface energy are means of the cell's two interfaces. The interface energy is against the bulk semiconductor and the strained contact, whose strain energy is the learned potential's, at the chemical potentials given, which are in the middle of any range that is left free, and against the pure element for any added atoms. That with no reservoir has each cell at the potentials that favour it least, of those that the two crystals allow. A relaxation has settled once its forces are under 0.12 eV/Å and the next step promises under 0.03 eV, or once they are under 0.35 eV/Å and two steps have gained under 0.03 eV.", "check_against_measurements": {"summary": "This method failed its comparison with measurements on such contacts. Against published barriers of 12 compound contacts on Si and Ge, half of them sputtered nitrides and most with one reading, it was 0.30 eV off (root mean square). The difference between two contacts was 0.36 eV off, which is worse than the 0.26 eV of predicting none, and had the right sign in only 7 of 18 pairs that differ by 0.2 eV or more. Three of the nitrides, including the worst miss, had an amorphous layer at the interface, which the calculation lacks, but it fails without them too. SiGe and interface energies are unchecked. So these values are this method's, and aren't known to be a real contact's.", "properties": {}}, "known_limit": "In the comparison with measurements, six of the seven contacts on Ge whose electron barriers were calculated under 0.35 eV measure 0.49 to 0.60 eV. So a low calculated electron barrier on Ge, or a high one for holes, is probably not a real contact's.", "notes": ["every interface is clean and at 0 K; the search lets the outer 3 to 4 Å of each crystal mix, which for a reactive metal can take up most or all of the contact, as that may be only 11 Å thick", "the search is short and can miss the lowest arrangement, and the barriers have no image lowering or band bending", "the k-mesh is shifted to leave out the zone's centre, so states at a band's very edge aren't sampled; a negative barrier means that the Fermi level lies in the band, and its size is rough", "VASP supplied the band edges' small steps from the k-mesh to the true extrema, and the spin–orbit shift"], "caution": "Some of these results are doubtful; see the notes after them.", "electron_barrier_eV": 0.57, "hole_barrier_eV": 0.08, "hse06_band_gap_eV": 0.65, "interface_energy_J_per_m2": 0.13, "interface_energy_with_no_reservoir_J_per_m2": 0.57, "values_are": "means over the cells", "cells_without_a_result": 0, "barrier_standard_error_eV": 0.14, "barrier_standard_error_is": "from the 0.14 eV by which such a contact's cells usually scatter", "chemical_potentials_against_the_elements_eV": {"Ge": 0.0, "Hf": -0.35, "Au": -0.69}, "cells": [{"contact_face": "(001)", "contact_strains_percent": [-1.7, -1.7], "area_angstrom2": 80.5, "formula": "Au16Ge77Hf45", "electron_barrier_eV": 0.57, "hole_barrier_eV": 0.08, "interface_energy_J_per_m2": 0.13, "depth_of_the_deepest_atom_whose_bonding_differs_from_the_bulks_angstrom": 5.6, "k_mesh": [4, 4, 1], "largest_force_eV_per_angstrom": 0.085, "relaxation_settled": true, "thickest_mixed_layer_angstrom": 3.0, "contact_atoms": 61, "contact_atoms_over_3.6_angstrom_from_the_semiconductors": 27, "structure_from_the_learned_potential": {"lattice_angstrom": [[4.013, 8.027, 0.0], [-8.027, 4.013, 0.0], [-2.015, 2.905, 36.401]], "species": ["Hf", "Hf", "Hf", "Hf", "Hf", "Hf", "Hf", "Hf", "Ge", "Ge", "Ge", "Ge", "Hf", "Hf", "Hf", "Hf", "Ge", "Ge", "Ge", "Hf", "Hf", "Hf", "Ge", "Ge", "Ge", "Ge", "Ge", "Ge", "Ge", "Ge", "Ge", "Ge", "Ge", "Ge", "Ge", "Ge", "Ge", "Ge", "Ge", "Ge", "Ge", "Ge", "Ge", "Ge", "Ge", "Ge", "Ge", "Ge", "Ge", "Ge", "Ge", "Ge", "Ge", "Ge", "Ge", "Ge", "Ge", "Ge", "Ge", "Ge", "Ge", "Ge", "Ge", "Ge", "Ge", "Ge", "Ge", "Ge", "Ge", "Ge", "Ge", "Ge", "Ge", "Ge", "Ge", "Ge", "Ge", "Ge", "Ge", "Ge", "Ge", "Ge", "Ge", "Ge", "Hf", "Ge", "Ge", "Ge", "Ge", "Ge", "Hf", "Hf", "Hf", "Hf", "Hf", "Ge", "Ge", "Ge", "Hf", "Hf", "Hf", "Hf", "Hf", "Hf", "Hf", "Hf", "Au", "Au", "Au", "Au", "Au", "Au", "Au", "Au", "Hf", "Hf", "Hf", "Hf", "Hf", "Hf", "Hf", "Hf", "Hf", "Hf", "Hf", "Hf", "Hf", "Hf", "Hf", "Hf", "Au", "Au", "Au", "Au", "Au", "Au", "Au", "Au"], "cartesian_positions_angstrom": [[-0.095, 8.284, -14.467], [-6.123, 6.249, -14.376], [-1.054, 1.273, -14.143], [-3.15, 7.219, -14.123], [-5.153, 3.29, -14.122], [0.928, 5.205, -14.115], [-4.107, 10.266, -13.876], [-2.106, 4.247, -13.748], [-3.287, 1.954, -12.529], [-0.877, 6.583, -12.536], [0.23, 3.103, -12.498], [-4.481, 5.366, -12.477], [-1.945, 9.165, -12.127], [1.786, 7.38, -12.106], [-5.251, 7.982, -11.73], [-7.014, 4.541, -11.688], [-4.086, 10.265, -10.947], [-2.787, 6.677, -10.838], [-1.531, 1.774, -10.593], [-0.558, 4.74, -10.584], [-3.666, 3.748, -10.504], [-0.086, 8.273, -9.923], [1.733, 5.98, -9.643], [-1.908, 10.286, -9.579], [-5.986, 7.592, -8.82], [-6.048, 4.625, -8.774], [2.118, 8.136, -8.4], [-1.978, 7.145, -8.304], [-2.02, 4.616, -8.286], [-4.122, 4.109, -7.158], [0.09, 3.954, -7.181], [-4.054, 7.975, -7.196], [-7.858, 4.043, -7.105], [0.032, 8.015, -6.992], [-0.028, 10.094, -5.704], [-4.05, 6.066, -5.652], [-3.992, 9.998, -5.736], [-0.002, 2.009, -5.672], [0.05, 5.952, -5.676], [2.007, 6.02, -4.257], [-2.007, 2.007, -4.257], [-2.007, 6.02, -4.257], [-2.007, 10.033, -4.257], [-6.02, 6.02, -4.257], [2.007, 8.027, -2.838], [-2.007, 4.013, -2.838], [-2.007, 8.027, -2.838], [-6.02, 4.013, -2.838], [-6.02, 8.027, -2.838], [-4.013, 8.027, -1.419], [0.0, 0.0, -1.419], [0.0, 4.013, -1.419], [0.0, 8.027, -1.419], [-4.013, 4.013, -1.419], [-4.013, 10.033, 0.0], [0.0, 2.007, 0.0], [0.0, 6.02, 0.0], [0.0, 10.033, 0.0], [-4.013, 6.02, 0.0], [-2.007, 6.02, 1.419], [-2.007, 10.033, 1.419], [-6.02, 6.02, 1.419], [2.007, 6.02, 1.419], [-2.007, 2.007, 1.419], [-2.007, 8.027, 2.838], [-6.02, 4.013, 2.838], [-6.02, 8.027, 2.838], [2.007, 8.027, 2.838], [-2.007, 4.013, 2.838], [0.0, 4.013, 4.257], [0.0, 8.027, 4.257], [-4.013, 4.013, 4.257], [-4.013, 8.027, 4.257], [0.0, 0.0, 4.257], [-0.159, 6.017, 5.617], [-0.023, 10.073, 5.709], [-4.054, 6.023, 5.782], [-3.834, 10.043, 5.682], [0.047, 1.97, 5.754], [2.0, 5.795, 6.736], [-2.027, 10.938, 7.218], [-6.049, 5.592, 7.356], [-2.054, 6.256, 7.214], [-2.018, 2.094, 7.202], [-0.799, 8.552, 7.97], [1.815, 7.718, 8.12], [1.302, 4.202, 8.419], [-3.088, 8.445, 9.33], [-4.064, 12.143, 9.287], [-3.334, 3.917, 10.761], [-1.47, 4.208, 8.885], [1.646, 9.365, 10.219], [-1.869, 10.932, 10.144], [-5.23, 9.886, 10.281], [-7.022, 6.368, 10.239], [-0.902, 8.401, 10.79], [-4.414, 7.173, 10.948], [0.158, 5.099, 10.856], [-4.135, 12.156, 12.167], [-3.095, 9.141, 12.443], [-5.163, 5.103, 12.457], [-1.136, 3.154, 12.379], [-2.119, 6.14, 12.192], [0.902, 7.184, 12.481], [-0.121, 10.18, 12.716], [-6.145, 8.167, 12.76], [-2.23, 11.201, 14.363], [-1.171, 8.053, 14.395], [1.979, 9.142, 14.395], [-5.065, 10.268, 14.356], [-4.047, 7.108, 14.477], [-3.06, 4.248, 14.384], [-0.234, 5.193, 14.378], [-7.208, 6.055, 14.337], [-0.125, 10.173, 16.282], [0.897, 7.138, 16.321], [-4.115, 12.167, 16.379], [-3.12, 9.186, 16.324], [-2.096, 6.136, 16.405], [-1.104, 3.148, 16.334], [-6.156, 8.166, 16.303], [-5.154, 5.126, 16.31], [-2.104, 11.162, 18.44], [-1.106, 8.188, 18.404], [1.876, 9.165, 18.348], [-5.119, 10.156, 18.418], [-4.139, 7.161, 18.326], [-3.15, 4.125, 18.407], [-0.093, 5.141, 18.449], [-7.121, 6.145, 18.422], [-4.244, 12.219, 20.351], [-3.173, 9.02, 20.38], [0.008, 10.096, 20.4], [0.933, 7.229, 20.333], [-6.02, 8.107, 20.344], [-5.046, 5.305, 20.387], [-2.195, 6.201, 20.289], [-1.155, 3.06, 20.312]]}, "structure_relaxed_in_r2scan": {"lattice_angstrom": [[4.013, 8.027, 0.0], [-8.027, 4.013, 0.0], [-2.028, 2.921, 36.37]], "species": ["Hf", "Hf", "Hf", "Hf", "Hf", "Hf", "Hf", "Hf", "Ge", "Ge", "Ge", "Ge", "Hf", "Hf", "Hf", "Hf", "Ge", "Ge", "Ge", "Hf", "Hf", "Hf", "Ge", "Ge", "Ge", "Ge", "Ge", "Ge", "Ge", "Ge", "Ge", "Ge", "Ge", "Ge", "Ge", "Ge", "Ge", "Ge", "Ge", "Ge", "Ge", "Ge", "Ge", "Ge", "Ge", "Ge", "Ge", "Ge", "Ge", "Ge", "Ge", "Ge", "Ge", "Ge", "Ge", "Ge", "Ge", "Ge", "Ge", "Ge", "Ge", "Ge", "Ge", "Ge", "Ge", "Ge", "Ge", "Ge", "Ge", "Ge", "Ge", "Ge", "Ge", "Ge", "Ge", "Ge", "Ge", "Ge", "Ge", "Ge", "Ge", "Ge", "Ge", "Ge", "Hf", "Ge", "Ge", "Ge", "Ge", "Ge", "Hf", "Hf", "Hf", "Hf", "Hf", "Ge", "Ge", "Ge", "Hf", "Hf", "Hf", "Hf", "Hf", "Hf", "Hf", "Hf", "Au", "Au", "Au", "Au", "Au", "Au", "Au", "Au", "Hf", "Hf", "Hf", "Hf", "Hf", "Hf", "Hf", "Hf", "Hf", "Hf", "Hf", "Hf", "Hf", "Hf", "Hf", "Hf", "Au", "Au", "Au", "Au", "Au", "Au", "Au", "Au"], "cartesian_positions_angstrom": [[-0.082, 8.27, -14.514], [-6.11, 6.242, -14.398], [-1.065, 1.271, -14.145], [-3.116, 7.2, -14.127], [-5.13, 3.245, -14.112], [0.932, 5.227, -14.108], [-4.089, 10.254, -13.887], [-2.098, 4.243, -13.718], [-3.272, 1.917, -12.469], [-0.859, 6.581, -12.513], [0.247, 3.087, -12.518], [-4.46, 5.352, -12.501], [-1.957, 9.15, -12.121], [1.823, 7.358, -12.086], [-5.239, 7.982, -11.748], [-7.018, 4.513, -11.707], [-4.077, 10.238, -10.843], [-2.772, 6.681, -10.798], [-1.483, 1.791, -10.532], [-0.511, 4.701, -10.577], [-3.638, 3.774, -10.483], [-0.097, 8.24, -9.956], [1.684, 6.007, -9.617], [-1.869, 10.267, -9.603], [-5.98, 7.612, -8.818], [-6.069, 4.582, -8.749], [2.088, 8.158, -8.396], [-2.013, 7.231, -8.264], [-2.023, 4.705, -8.283], [-4.113, 4.106, -7.151], [0.079, 3.959, -7.198], [-4.082, 7.988, -7.165], [-7.881, 4.05, -7.089], [0.015, 8.01, -6.971], [-0.028, 10.095, -5.699], [-4.046, 6.058, -5.648], [-4.001, 10.003, -5.719], [-0.006, 2.023, -5.67], [0.048, 5.94, -5.676], [2.007, 6.02, -4.257], [-2.007, 2.007, -4.257], [-2.007, 6.02, -4.257], [-2.007, 10.033, -4.257], [-6.02, 6.02, -4.257], [2.007, 8.027, -2.838], [-2.007, 4.013, -2.838], [-2.007, 8.027, -2.838], [-6.02, 4.013, -2.838], [-6.02, 8.027, -2.838], [-4.013, 8.027, -1.419], [0.0, 0.0, -1.419], [0.0, 4.013, -1.419], [0.0, 8.027, -1.419], [-4.013, 4.013, -1.419], [-4.013, 10.033, 0.0], [0.0, 2.007, 0.0], [0.0, 6.02, 0.0], [0.0, 10.033, 0.0], [-4.013, 6.02, 0.0], [-2.007, 6.02, 1.419], [-2.007, 10.033, 1.419], [-6.02, 6.02, 1.419], [2.007, 6.02, 1.419], [-2.007, 2.007, 1.419], [-2.007, 8.027, 2.838], [-6.02, 4.013, 2.838], [-6.02, 8.027, 2.838], [2.007, 8.027, 2.838], [-2.007, 4.013, 2.838], [0.0, 4.013, 4.257], [0.0, 8.027, 4.257], [-4.013, 4.013, 4.257], [-4.013, 8.027, 4.257], [0.0, 0.0, 4.257], [-0.13, 6.01, 5.6], [0.001, 10.084, 5.71], [-4.073, 6.022, 5.764], [-3.823, 10.035, 5.673], [0.07, 1.959, 5.764], [2.015, 5.811, 6.756], [-2.0, 10.866, 7.206], [-6.022, 5.505, 7.387], [-2.043, 6.213, 7.16], [-1.993, 2.136, 7.206], [-0.795, 8.477, 7.928], [1.818, 7.781, 8.079], [1.204, 4.262, 8.46], [-3.092, 8.441, 9.333], [-4.1, 12.169, 9.297], [-3.378, 3.914, 10.785], [-1.531, 4.252, 8.924], [1.653, 9.395, 10.204], [-1.901, 10.936, 10.081], [-5.225, 9.89, 10.222], [-7.01, 6.369, 10.204], [-0.884, 8.446, 10.759], [-4.41, 7.164, 10.943], [0.182, 5.076, 10.873], [-4.148, 12.164, 12.17], [-3.098, 9.165, 12.414], [-5.17, 5.13, 12.5], [-1.133, 3.161, 12.372], [-2.112, 6.162, 12.176], [0.888, 7.22, 12.473], [-0.131, 10.194, 12.747], [-6.127, 8.19, 12.802], [-2.272, 11.219, 14.333], [-1.18, 8.063, 14.376], [1.985, 9.152, 14.42], [-5.076, 10.324, 14.34], [-4.031, 7.123, 14.482], [-3.046, 4.275, 14.361], [-0.234, 5.217, 14.346], [-7.241, 6.046, 14.326], [-0.131, 10.184, 16.239], [0.88, 7.137, 16.295], [-4.114, 12.177, 16.336], [-3.124, 9.193, 16.284], [-2.093, 6.144, 16.359], [-1.105, 3.181, 16.302], [-6.161, 8.171, 16.267], [-5.142, 5.135, 16.264], [-2.102, 11.169, 18.43], [-1.115, 8.202, 18.411], [1.874, 9.177, 18.341], [-5.122, 10.161, 18.415], [-4.143, 7.165, 18.334], [-3.156, 4.135, 18.422], [-0.102, 5.151, 18.478], [-7.12, 6.15, 18.416], [-4.264, 12.216, 20.32], [-3.192, 9.02, 20.368], [0.043, 10.101, 20.391], [0.938, 7.262, 20.322], [-6.034, 8.119, 20.302], [-5.048, 5.331, 20.394], [-2.208, 6.214, 20.263], [-1.155, 3.034, 20.312]]}}], "notes_on_the_results": {"notes": ["in its cell the two crystals have mixed, so the interface isn't abrupt: the barrier there is that of the mixed layer found, and not of the contact's own crystal and face, and the interface energy includes the heat of that reaction, as far as this thin cell and short search let it go", "the search could add or remove atoms at the chemical potentials given, as if from a reservoir, and the interface energy includes what that gained; had the two crystals been their only source, with pure elements left over, the same cells would give 0.57 J/m², or less if those elements reacted in turn"]}, "run_times": ["structure search with the learned potential PET-MAD (138 atoms): 600 s on 16 vCPUs (AMD EPYC).", "r²SCAN relaxation in our DFT code (138 atoms): 197 s on 16 vCPUs (AMD EPYC).", "r²SCAN single point in our DFT code (138 atoms): 1,085 s on 60 vCPUs (Intel Xeon)."]}